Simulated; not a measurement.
{"formula": "C20H18", "space_group": "C2", "property": "band gap", "method": {"name": "HSE06, without phonons or spin–orbit coupling, but for the values that name the coupling", "program": "dft", "known_error": ""}, "notes": ["HSE06's band edges were sought on its k-mesh, at points where the ground state's bands lie at or near their edges, and where its own levels pointed to a narrower gap. So a place that symmetry doesn't fix is usually taken from those bands, and is only rough.", "Coordinates of k are in the reciprocal axes of the conventional cell."], "values": {"band_gap_eV": 3.8, "gap_type": "indirect", "valence_top_at": "near k = (0.13, 0.52, −0.13)", "conduction_bottom_at": "zone-boundary point k = (1, 0, 0)", "least_direct_gap_eV": 4.06, "least_direct_gap_at": "zone-boundary point k = (0.5, 0.5, −0.5)", "band_gap_with_spin_orbit_eV": 3.8}, "structure": {"cell": {"a": 11.906, "b": 4.553, "c": 13.046, "beta": 110.96}, "sites": [["C", "4c", 0.0039, 0, 0.3807], ["C", "4c", 0.0516, 0.2048, 0.4766], ["C", "4c", 0.113, 0.9346, 0.6455], ["C", "4c", 0.1136, 0.0727, 0.1517], ["C", "4c", 0.1396, 0.5839, 0.8008], ["C", "4c", 0.1639, 0.0897, 0.5697], ["C", "4c", 0.1633, 0.9036, 0.0901], ["C", "4c", 0.1879, 0.7533, 0.7367], ["C", "4c", 0.1874, 0.2449, 0.2374], ["C", "4c", 0.2129, 0.4117, 0.886], ["H", "4c", 0.0173, 0.0695, 0.134], ["H", "4c", 0.0433, 0.5846, 0.7827], ["H", "4c", 0.0601, 0.9234, 0.3365], ["H", "4c", 0.0675, 0.4239, 0.4495], ["H", "4c", 0.1072, 0.7643, 0.0242], ["H", "4c", 0.1477, 0.3758, 0.285], ["H", "4c", 0.1744, 0.2808, 0.9346], ["H", "4c", 0.2181, 0.9442, 0.539], ["H", "4c", 0.2228, 0.2702, 0.6133]], "relaxed_in": "r²SCAN+rVV10", "starting_structure": "a measured one from the Crystallography Open Database"}, "ground_state": {"method": "r²SCAN+rVV10", "program": "dft", "energy_above_hull_meV_per_atom": 155, "band_gap_eV": 3.08, "magnetic_order": "none"}, "notes_on_the_results": {"notes": ["Spin–orbit coupling doesn't change the gap in r²SCAN on this structure, and so is taken not to change HSE06's.", "The remaining notes are on the crystal's structure and ground state.", "Its volume ends 5% smaller than in the measured structure from which it began. The calculation leaves out thermal and zero-point expansion."]}, "run_times": {"this_property": ["HSE06 single point with band energies (38 atoms, 25 k-points, bands at 6 k-points): 24 s on 16 vCPUs (AMD EPYC).", "r²SCAN single point (38 atoms, 36 k-points): 10 s on 4 vCPUs (AMD EPYC).", "r²SCAN single point (38 atoms, 128 k-points): 17 s on 16 vCPUs (AMD EPYC).", "r²SCAN single point with band energies, 2 runs (38 atoms, 36 k-points): 11 s (bands at 27 k-points) and 13 s (bands at 74 k-points) on 16 vCPUs (AMD EPYC).", "r²SCAN+SOC single point with band energies (38 atoms, 36 k-points, with a search for the band edges over many further k-points): 45 s on 16 vCPUs (AMD EPYC).", "Together these used 30 vCPU-minutes.", "Of these, the runs added for a study of the band edges with spin–orbit coupling (methods run: r²SCAN, r²SCAN+SOC) used 24 vCPU-minutes.", "A calculation may also rest on runs that weren't added for it."]}}